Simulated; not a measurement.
{"formula": "Na2W2O7", "space_group": "Cmce", "property": "relaxed structure and ground state", "method": {"name": "B3LYP", "program": "dft", "in_general": "The crystal is relaxed with density functional theory in a plane-wave PAW code, using B3LYP, a hybrid functional that was fitted to molecules, with a fifth of exact exchange, with spin. DFT starts from a learned potential's guess (PET-MAD or PET-OMat) where that lies near the starting structure, and from the starting structure too where the guess goes far. A few collinear magnetic orders are tried wherever a moment survives, and the relaxation keeps the starting symmetry unless such an order lowers it. All this is at 0 K, for perfectly ordered crystals, without zero-point energy, spin–orbit coupling, a Hubbard U or long-range dispersion forces. Here r²SCAN relaxes each crystal first and searches its magnetic orders. B3LYP then relaxes it again on a coarser k-mesh, and its energy is corrected to the usual mesh by the change that r²SCAN shows between the two. In HSE06, where we tested it, that leaves an error of about 2 meV per atom in an insulator, and up to 20 in a metal. Where both functionals give a crystal no moments and a gap of over 0.15 eV, and r²SCAN shows that the coarser mesh displaces its structure, that is corrected in the same way."}, "values": {"volume_Å3_per_atom": 14.98, "density_g_per_cm3": 5.3, "formation_energy_eV_per_atom": -2.378, "band_gap_eV": 5.74, "least_direct_gap_eV": 5.74, "magnetic_order": "none"}, "structure": {"cell": {"a": 7.258, "b": 12.055, "c": 15.061}, "sites": [["Na", "8d", 0.2494, 0, 0], ["Na", "8f", 0, 0.1694, 0.3486], ["W", "8e", 0.25, 0.4129, 0.25], ["W", "8f", 0, 0.2474, 0.5859], ["O", "8f", 0, 0.1237, 0.0321], ["O", "8f", 0, 0.1254, 0.7794], ["O", "8f", 0, 0.1417, 0.5037], ["O", "16g", 0.2041, 0.0037, 0.3371], ["O", "16g", 0.2018, 0.2325, 0.6549]], "relaxed_in": "B3LYP", "starting_structure": "a measured one from the Crystallography Open Database", "before_relaxation": {"space_group": "Cmce", "cell": {"a": 7.216, "b": 11.899, "c": 14.716}, "sites": [["Na", "8d", 0.2493, 0, 0], ["Na", "8f", 0, 0.1741, 0.3443], ["W", "8e", 0.25, 0.4139, 0.25], ["W", "8f", 0, 0.2469, 0.5854], ["O", "8f", 0, 0.1245, 0.0289], ["O", "8f", 0, 0.1256, 0.7816], ["O", "8f", 0, 0.141, 0.5019], ["O", "16g", 0.1991, 0.0073, 0.3361], ["O", "16g", 0.2042, 0.2323, 0.6554]]}}, "measured": ["Measured at an unlisted temperature: a = 7.216 Å, b = 11.899 Å and c = 14.716 Å (Okada et al., Acta Crystallographica B 31, 1200, 1975; COD 2106575). The relaxed volume is 4.3% larger. In the measured cell, the relaxed fractional coordinates put every atom within 0.09 Å of its measured place."], "notes_on_the_results": {"notes": ["Relaxed Na₂W₂O₇: space group Cmce, 44 atoms in the primitive cell, 14.98 Å³ per atom, 5.30 g/cm³", "Neighbours: Na1 has 6 O (2 at 2.39, 2 at 2.48 and 2 at 2.50 Å) [NaO₆ octahedron, angles 82 to 108°]. Na2 has 6 O at 2.36 to 2.68 Å. W1 has 6 O (2 at 1.74, 2 at 1.92 and 2 at 2.29 Å) [WO₆ octahedron, uneven bonds, angles 79 to 102°]. W2 has 4 O (1 at 1.75, 1 at 1.78 and 2 at 1.80 Å) [WO₄ tetrahedron]. O1 and O4 have 1 W at 1.74 to 1.75 Å and 2 Na at 2.39 to 2.49 Å. O2 has 2 W at 1.92 Å (141° apart) and 1 Na at 2.68 Å. O3 has 1 W at 1.78 Å and 3 Na (1 at 2.36 and 2 at 2.50 Å). O5 has 2 W at 1.80 and 2.29 Å and 1 Na at 2.47 Å. The shortest Na–Na distance is 3.56 Å, W–W 3.62 Å and Na–W 3.70 Å.", "Formation energy: −2.378 eV per atom, from bcc Na (space group Im-3m), bcc W (space group Im-3m) and O₂ molecules.", "Magnetism: no moments.", "r²SCAN had relaxed the crystal to 14.35 Å³ per atom.", "Band gap (B3LYP): 5.74 eV, direct, at a point near k = (0.46, 0.04, 0). On this structure r²SCAN's gap is 4.34 eV, from a point near k = (0.3, 1, 0) to a point near k = (0.46, 0.04, 0), and its least direct gap is 4.36 eV. Here k is in the reciprocal axes of the conventional cell."]}, "run_times": {"this_calculation": ["The learned potential PET-MAD, first guess at the structure, which DFT may not use (44 atoms): 14 s on 4 vCPUs (AMD EPYC).", "r²SCAN single point, 3 runs (44 atoms): from 9 s (16 k-points, spin-polarised) to 15 s (64 k-points) on 16 vCPUs (AMD EPYC), summing to 37 s.", "r²SCAN single point (44 atoms, 12 k-points): 28 s on 4 vCPUs (Intel Xeon).", "r²SCAN relaxation (44 atoms, 16 k-points, 6 steps): 12 s on 16 vCPUs (AMD EPYC).", "B3LYP relaxation (44 atoms, 12 k-points, 7 steps): 2.1 min on 16 vCPUs (AMD EPYC).", "r²SCAN single point with band energies, 3 runs (44 atoms, 16 k-points): from 11 s (bands at 28 k-points) to 20 s (bands at 29 k-points) on 16 vCPUs (AMD EPYC), summing to 51 s.", "B3LYP single point with band energies (44 atoms, 12 k-points, bands at 4 k-points): 42 s on 32 vCPUs (AMD EPYC).", "Together these used 86 vCPU-minutes."]}}